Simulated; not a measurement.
{"formula": "Ca2YbSbO6", "space_group": "Pc", "property": "refractive index and optical absorption", "method": {"name": "r²SCAN by independent particles, moved to HSE06's gap, without excitons, local fields, phonons or spin–orbit coupling", "program": "dft", "known_error": "We have no test on compounds of ytterbium, and in our tests on 54 other crystals with direct gaps over 1.2 eV, it missed the refractive index measured below the gap by 3% on average."}, "notes": ["Spin–orbit coupling, which is left out, splits a partly filled f shell, and may change the gap and this spectrum markedly.", "The onsets share the error of HSE06's gap. We have no test on such magnets, and in our tests on 44 magnetic insulators of 3d metals HSE06 missed the measured gap by 0.7 eV on average.", "Coordinates of k are in the reciprocal axes of the conventional cell.", "The remaining notes are on the crystal's structure and ground state.", "r²SCAN binds trivalent Yb too weakly, by about 0.6 eV for each Yb atom beyond its usual error, and divalent YbCl₂ by 0.4, in our tests against measurement. It also puts Yb's filled 4f levels too high, which narrows the gap of a compound of divalent Yb or closes it.", "Beside the open 4f shell of trivalent Ce, Eu or Yb, the gap in r²SCAN usually opens at the 4f levels, and was 4 to 8 times too narrow in our tests on five oxides.", "With spin–orbit coupling a gap in r²SCAN is usually too narrow, so it needn't be nearer the real one than the gap without.", "r²SCAN can choose the wrong magnetic order, or give one to a crystal that really has none."], "caution": "Some of these results are doubtful; see the notes after them.", "values": {"refractive_index_at_long_wavelengths": 1.77, "electronic_permittivity": 3.15, "refractive_index_at_589_nm": 1.79, "refractive_index_at_589_nm_by_polarisation": {"at 15° from c": 1.77, "along b": 1.8, "at 19° from a": 1.8}, "birefringence_at_long_wavelengths": 0.028, "birefringence_at_589_nm": 0.029, "abbe_number": 64, "onset_of_direct_absorption_at_1_per_μm_eV": 4.64, "onset_above_band_gap_eV": 0.05, "onset_of_direct_absorption_at_10_per_μm_eV": 8.7, "direct_absorption_at_589_nm_per_μm": 0, "efficiency_of_an_ideal_solar_cell_0.5_μm_thick_by_direct_absorption_percent": 0.0}, "structure": {"cell": {"a": 5.533, "b": 5.817, "c": 9.692, "beta": 123.83}, "sites": [["Ca", "2a", 0, 0.2017, 0], ["Ca", "2a", 0.2292, 0.2515, 0.7437], ["Yb", "2a", 0.4483, 0.3055, 0.4763], ["Sb", "2a", 0.7349, 0.2394, 0.2501], ["O", "2a", 0.009, 0.4923, 0.8401], ["O", "2a", 0.0891, 0.0659, 0.3107], ["O", "2a", 0.395, 0.4089, 0.2132], ["O", "2a", 0.5092, 0.0571, 0.6705], ["O", "2a", 0.6231, 0.3289, 0.024], ["O", "2a", 0.822, 0.1733, 0.4776]], "relaxed_in": "r²SCAN", "starting_structure": "a guess, made by putting other elements into another crystal's structure, and relaxing or resizing it with learned potentials"}, "ground_state": {"method": "r²SCAN", "program": "dft", "energy_above_hull_meV_per_atom": 0, "magnetic_order": "ferromagnetic", "kind_of_order_is_decided_in_this_method": false}, "notes_on_the_results": {"notes": ["The shift to HSE06's gap, of 3.63 eV, is probably set by d or f levels. It would then be false for the other transitions, and this spectrum far from the real one.", "Every transition is moved up by 3.63 eV, which makes the least direct gap 4.61 eV, as in HSE06. That is also its band gap, to within 0.02 eV.", "The transition across r²SCAN's least direct gap, at the zone-boundary point k = (0.5, 0, 0), is forbidden or nearly so: its Kane energy 2|p|²/m is under 0.01 eV. No transition at that point up to 3.0 eV higher has a mean Kane energy of 1 eV.", "The polarisations' onsets lie close together: their spread, from where one reaches 1 per μm to where all do, is 0.03 eV.", "Up to 12 eV, the mean ε₂, smoothed by 0.1 eV, has a peak of 0.50 at 5.3 eV.", "The shift exceeds the gap that it corrects, so the strength of the absorption near the edge is uncertain. Where that absorption is strong, the index is uncertain too, even at long wavelengths. In a magnet one shift for all transitions is crude, and those within an ion's own shell, which colour many such crystals, are missing. If p, d or f levels of Sb form a band edge, spin–orbit coupling mixes them, which can brighten a weak or forbidden transition, though not one that parity forbids. r²SCAN misplaces the f levels of Yb, so the transitions from or to them are unreliable.", "The remaining notes are on the crystal's structure and ground state.", "The magnetic order is undecided, since the lowest states are too close to rank with confidence."]}, "run_times": {"this_property": ["HSE06 single point with band energies (20 atoms, 36 k-points, bands at 9 k-points, spin-polarised): 29 min on 16 vCPUs (Intel Xeon).", "r²SCAN single point with independent-particle optics, 2 runs (20 atoms, 150 k-points, spin-polarised): 4.9 min (1 k-point for the optics, 56 empty bands) and 15 min (88 empty bands, k·p interpolation between the k-points) on 16 vCPUs (Intel Xeon).", "Together these used 13 vCPU-hours."]}}